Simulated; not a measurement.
{"formula": "Ca4SbPO", "space_group": "I4mm", "property": "quasiparticle band gap", "method": {"name": "G₀W₀ from r²SCAN, without phonons or spin–orbit coupling, but for the values that name the coupling", "program": "dft", "known_error": "In our tests on 25 oxides such as SnO₂, CaO and LaAlO₃, G₀W₀ from r²SCAN missed 12 measured band gaps by 0.4 eV on average, either way, and lay 0.3 above 13 edges of absorption."}, "notes": ["For the gap with spin–orbit coupling, each band edge is moved as the coupling moves it in r²SCAN.", "Excitons absorb light below this gap: by some tens of meV in a covalent semiconductor, by up to several tenths of an eV in an oxide, and by 1 to 4 eV where molecular ions or separate groups, such as NO₂⁻ or VO₄³⁻, hold them.", "The DFT code gives the quasiparticle levels, and our own scripts extrapolate them in plane waves and k-points and interpolate them onto a denser mesh of k-points.", "Coordinates of k are in the reciprocal axes of the conventional cell."], "values": {"band_gap_eV": 2.48, "gap_type": "indirect", "valence_top_at": "Γ", "conduction_bottom_at": "zone-boundary point k = (0, 0, 1)", "least_direct_gap_eV": 2.67, "least_direct_gap_at": "zone-boundary point k = (0, 0, 1)", "numerical_error_eV": 0.06, "quasiparticle_weight_at_valence_top": 0.77, "quasiparticle_weight_at_conduction_bottom": 0.78, "gap_between_the_same_states_in_r²SCAN_eV": 1.52, "gap_between_the_same_states_with_bare_exchange_eV": 7.4, "band_gap_with_spin_orbit_eV": 2.35, "least_direct_gap_with_spin_orbit_eV": 2.53}, "structure": {"cell": {"a": 4.565, "c": 16.026}, "sites": [["Ca", "2a", 0, 0, 0], ["Ca", "2a", 0, 0, 0.3506], ["Ca", "4b", 0, 0.5, 0.1572], ["Sb", "2a", 0, 0, 0.8033], ["P", "2a", 0, 0, 0.5309], ["O", "2a", 0, 0, 0.1444]], "relaxed_in": "r²SCAN", "starting_structure": "a calculated one from the Open Quantum Materials Database"}, "ground_state": {"method": "r²SCAN", "program": "dft", "energy_above_hull_meV_per_atom": 5, "band_gap_eV": 1.52, "band_gap_with_spin_orbit_eV": 1.39, "magnetic_order": "none"}, "notes_on_the_results": {"notes": ["On 32 k-points, with the screening and the empty bands cut off at 100 eV, G₀W₀'s gap is an unconverged 2.42 eV. Extrapolating the mesh, from 18 and 32 points, changes that by +0.03 eV. Extrapolating the basis, by runs with harder PAW files and cutoffs of up to 260 eV on a coarser mesh, and by a remainder that is fitted to higher cutoffs in small cells, changes it by +0.02 eV. The numerical error is about ±0.06 eV, mostly from the basis."]}, "run_times": {"this_property": ["G₀W₀@r²SCAN quasiparticle energies with their ground state, 6 runs (7 atoms): from 5 s (2×2×2 k-mesh, 412 bands, 100 eV screening cutoff) to 42 s (2×2×2 k-mesh, 1,626 bands, 260 eV screening cutoff) on 4 vCPUs (AMD EPYC), summing to 94 s.", "r²SCAN single point with band energies (7 atoms, 75 k-points, bands at 8 k-points): 10 s on 4 vCPUs (Intel Xeon).", "r²SCAN+SOC single point with band energies (7 atoms, 75 k-points, with a search for the band edges over many further k-points): 6 s on 16 vCPUs (AMD EPYC).", "Together these used 8.5 vCPU-minutes."]}}